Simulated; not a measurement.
{"formula": "AgPdPt2O6", "space_group": "Cmmm", "property": "magnetic ordering temperature, exchange couplings and magnons", "method": {"name": "r²SCAN linear response, with a classical Monte Carlo", "program": "The DFT code and UppASD 6.0.2", "known_error": "Our tests had too few crystals with such spins to give its error, but a weak ferromagnet's temperature can be over ten times too high."}, "notes": ["These values belong to the calculated collinear order, which may well not be the real one, and another order would have others.", "The spins are turned slightly, with all the electrons free to relax, and the energy is mapped on E = −Σ J e·e over pairs of unit vectors, so a positive J favours parallel spins.", "The response is on a k-mesh of 1,024 points, with 112 empty bands and a smearing of 0.1 eV.", "The model leaves out anisotropy, which can hold a collinear order against a small gain.", "The Curie–Weiss temperature is much rougher than an ordering temperature, and can have the wrong sign where couplings compete.", "A coupling's neighbours are the number of such pairs that an atom of its first site has, on average.", "An element's sites are numbered as they come in the structure.", "The values leave out spin–orbit coupling.", "The remaining notes are on the crystal's structure and ground state.", "Without a U, r²SCAN can turn an insulating oxide or halide with moments into a metal.", "r²SCAN can give a metal moments that are too large, or that the real one lacks, and can choose the wrong order."], "caution": "Some of these results are doubtful; see the notes after them.", "values": {"curie_temperature_K": null, "mean_field_temperature_K": null, "curie_weiss_temperature_K": 102, "model_keeps_the_order": false, "magnon_bandwidth_meV": null, "mean_spins_with_what_they_induce_μB": {"Ag": 0.39, "O1": 0.15}, "chief_couplings": [{"pair": "Ag–O1", "distance_Å": 2.3, "neighbours": 4, "J_meV": 21.1}, {"pair": "Ag–O1", "distance_Å": 4.98, "neighbours": 4, "J_meV": -1.5}, {"pair": "Ag–O1", "distance_Å": 5.25, "neighbours": 8, "J_meV": 0.8}, {"pair": "Ag–Ag", "distance_Å": 3.12, "neighbours": 2, "J_meV": -17.1}, {"pair": "Ag–Ag", "distance_Å": 7.23, "neighbours": 2, "J_meV": 2.8}, {"pair": "O1–O1", "distance_Å": 3.12, "neighbours": 2, "J_meV": 2.4}, {"pair": "O1–O1", "distance_Å": 3.38, "neighbours": 1, "J_meV": -0.45}, {"pair": "O1–O1", "distance_Å": 4.03, "neighbours": 2, "J_meV": -0.5}]}, "structure": {"cell": {"a": 7.227, "b": 10.328, "c": 3.122}, "sites": [["Ag", "2a", 0, 0, 0], ["Pd", "2b", 0.5, 0, 0], ["Pt", "4f", 0.25, 0.25, 0.5], ["O", "4j", 0, 0.1638, 0.5], ["O", "8p", 0.2022, 0.369, 0]], "relaxed_in": "r²SCAN", "starting_structure": "a calculated one from the Open Quantum Materials Database"}, "ground_state": {"method": "r²SCAN", "program": "dft", "energy_above_hull_meV_per_atom": 0, "magnetic_order": "ferromagnetic", "kind_of_order_is_decided_in_this_method": false}, "notes_on_the_results": {"notes": ["An oxide or a halide without a gap is often a false metal, whose couplings can be far from the real crystal's.", "In this calculation it is a metal. Divalent silver is like divalent copper, for which KCuF₃ came out over four times too warm, and it has hardly been tested here.", "All of one atom's couplings add up to: Ag +52.5, O1 +46.1 meV. The model fades them out between 7 and 14 Å, and each sum is of the faded ones, though the chief couplings are given whole.", "Cooled in UppASD, the model ends in a spiral with a period of about 6.7 Å, 0.65 meV per spin below this order. That gain is 2.6% of the cooled state's energy. In that state the Ag–O1 pairs at 2.30 Å that are parallel in this order have a mean cosine of +0.87, and the Ag–O1 pairs at 5.25 Å that are parallel in this order have a mean cosine of −0.87.", "In a classical Monte Carlo (UppASD) the cooled state orders at 53 K, against 200 K in mean field. Since that state isn't the collinear order that was calculated, neither of its temperatures is given as a value. Couplings from small turns may not hold so far from the calculated order, so they suggest only that turning some spins would lower it. Moments this small change their size as they turn, which the model leaves out, so the temperatures may be wrong by a factor of two or more.", "The remaining notes are on the crystal's structure and ground state.", "The magnetic order is undecided, since the lowest states are too close to rank with confidence."]}, "run_times": {"this_property": ["r²SCAN single point (10 atoms, 144 k-points, spin-polarised, light settings): 13 s on 4 vCPUs (AMD EPYC).", "r²SCAN single point with exchange couplings (10 atoms, 1,024 k-points, spin-polarised): 42 min on 16 vCPUs (AMD EPYC).", "UppASD, classical Heisenberg Monte Carlo temperature scan with the model's ground state (3 spins and 451 couplings per cell, supercells of some thousands of spins): 57 s on 16 vCPUs (AMD EPYC).", "Together these used 11 vCPU-hours."]}}